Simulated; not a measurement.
{"film": "amorphous In–Ga oxide (In:Ga = 2:1)", "defect": "an oxygen vacancy", "series": "Oxygen vacancies in amorphous In–Ga oxide (In:Ga = 2:1), from site to site", "method": "Plane-wave PAW DFT in our DFT code, at the one k-point (¼, ¼, ¼) and at the film's own fixed lattice. r²SCAN found the structures, with the middle of a smooth cutoff at 330 eV in the searches and then at 540 eV. HSE06, DD-PBE0 and HISS are single points at those structures, at 510 eV. DD-PBE0 has 1/ε∞ = 0.259 of exact exchange, by the film's calculated ε∞, and HISS is a double range-separated hybrid. An even number of electrons was relaxed without spin, and then tested for a lower magnetic state in r²SCAN, but in the hybrids only at saddles with a narrow gap. \"HSE06, relaxed\" is no single point, but has each structure converged again in HSE06. At each charge DFT relaxed starting structures about the site, and for a full shell that stayed there a learned potential proposed more. The lowest form at the site was taken, which needn't be the lowest in the cell. Where hops were searched, it then settled, step by step, into any lower minimum that it reaches with its electrons kept, either over less than 0.2 eV or, if that minimum is no hop away, by a way no higher than its lowest hop. Values are for the settled form unless they say otherwise. A vacancy lies at that O site of the perfect film which is left over when all O are matched to those by the least movement, so it can move while trapped electrons stay on some of the same metals. An ionised one often settles at another site, and its main level then includes that move. Annealing, which wasn't done, would let an ionised one find lower sites and the glass close up further about it, and so raise its levels. A formation energy has the Fermi level at the conduction edge, counts O from ½O₂ and H from ½H₂ at rest, and has Kumagai and Oba's correction for a charge's images. A level (q/q′) is the Fermi level at which those charges tie. Levels are counted from the same method's conduction edge in the perfect cell, with its atoms at rest, so a negative one is in the gap and a positive one in the band. That edge is at Γ, from a 2×2×2 mesh. Electrons that spread over more than a quarter of the atoms are the band's, and give no value. Atoms' shares and charges, lengths and harmonic wavenumbers are r²SCAN's. A free energy adds the ideal gas and three modes for each atom that comes or goes, and no other change in the film's vibrations or edges. To see whether the glass itself had relaxed, each full shell's form was undone, with any missing O put back in the best of up to 25 holes. A form one hop away wasn't, and may include such a gain. It's the end of one of the lowest few hops, and others may end lower. In, Ga and Zn count as bonded to O within 2.65, 2.35 and 2.5 Å, and to H within 2.45, 2.2 and 2.25. A bond to O is broken or made if it passes that by 0.15 Å on both sides. Coordinates are in Å from the O, the vacant site, the H or the middle of two H.", "film's_making": "The film is modelled by 8 cubic, periodic and stoichiometric cells of 180 atoms, with no surface and no hydrogen of their own. A learned potential cooled each from a melt, at 10 K/ps from 1,900 to 700 K, at no pressure. r²SCAN relaxed the cells to zero pressure, though a cube keeps a shear stress of about 1 GPa, and aged them: it put a vacancy (neutral, and +2) or a proton at each O, or a hydride beside each metal atom, relaxed, undid that and relaxed again, and kept any form that was over 0.04 eV lower with no O–O or metal–metal bond. A wider search can still find lower ones. A sputtered or ALD film isn't made so, and its structure may differ.", "known_errors": "At 34 sites r²SCAN's search was repeated with twice the effort and another seed. Of their 60 forms, 49 kept their energy within 0.05 eV. Seven came out lower, by up to 0.4 eV (about 30% of r²SCAN's gap), and four higher, by up to 0.75. Forms in five compositions were relaxed again in cells eight times as large, in r²SCAN at the lower cutoff and with no new search. Some bare vacancies then gave their electrons to the band, and fell by 0.4 to 1.5 eV (30% of r²SCAN's gap or more), so the small cell can hold forms that a film wouldn't. They were all three neutral ones whose filled level lay within 0.3 eV of the conduction edge, three of 13 from there to 0.7, and seven of nine at +1 within 0.6, but none of 13 deeper forms. With electrons kept at the defect, 39 levels moved by 0.05 eV (root mean square; 4% of that gap), and 81 formation energies by 0.06, but 20 others, in which more than five atoms move over 0.5 Å, by 0.18 (15%). At the same structures, 16 r²SCAN levels differed in VASP by 0.04 eV, and 40 formation energies by 0.07 (root mean squares; 3 and 5% of the gap). From each method's conduction edge, 29 levels lay on average 0.57 eV higher in r²SCAN than in the RPA with G₀W₀'s edge, and 0.40 higher in HSE06 (19 and 14% of G₀W₀'s gap). DD-PBE0's and HISS's differed from the RPA's by 2 and 5% of it (root mean squares), though their gaps are 17% wider. Where the ionised vacancy barely stays at its site, how far it settles depends on the search. ", "lab_check": "We found no measured thermodynamic level or formation energy of this defect in an amorphous film, so those and their trends with composition are unchecked. In crystalline ZnO, each method makes the vacancy deep, with no stable +1 charge, as is observed. Its filled level's depth there was 32% (1.0 eV) less than its absorption peak's energy in HSE06, which misses our bar of 0.8 eV, and 9 to 11% less in DD-PBE0 and HISS. With no bar set, 53 neutral vacancies' filled levels in amorphous InGaZnO₄ were compared with the mean optical depths of states in two sorts of transistor, which were put down to vacancies only by comparison with DFT. On average HSE06's were 17 and 31% too shallow, DD-PBE0's 36 and 13% too deep, and HISS's within 15%. HSE06's gap of amorphous InGaZnO₄ is 21% under measured ones, and DD-PBE0's and HISS's are 8 to 9% over.", "cell": {"atoms": "In48 Ga24 O108", "side_Å": 13.2, "film's_density_g/cm³": 6.44}, "site": "cell 5, site 170 (InGa2), an O that was chosen at random, apart from its cell's others", "that_O_in_the_perfect_film": {"its_metals_(and_how_many_O_each_has)": "Ga at 1.92 Å (5 O), Ga at 1.94 Å (4 O), In at 2.06 Å (5 O)", "Bader_charge_e": -1.29, "electron's_potential_energy_over_the_mean_at_O_eV": -0.23}, "cell's_gap_eV": {"r²SCAN": 1.41, "DD-PBE0": 3.16, "HISS": 3.32}, "calculated_static_permittivity_in_the_correction": 14.8, "charges": [{"charge": "+2", "starting_structures": "29, of which 12 went to another place or bonding", "has_settled_at_another_O_site": {"its_metals_(and_how_many_O_each_has)": "Ga at 1.83 Å (5 O), Ga at 1.88 Å (5 O), In at 2.15 Å (6 O)", "electron's_potential_energy_over_the_mean_at_O_eV": 0.54}, "from_the_chosen_site_Å": 2.69, "film's_change": {"furthest_move": "O by 2.32 Å", "move_over_0.5_Å": "6 O and 1 In", "bonds_broken": "5 In–O and 1 Ga–O", "bonds_made": "7 In–O and 2 Ga–O"}, "atoms_within_3.5_Å_xyz": "O -0.45 -1.67 -0.44; Ga 0.22 1.70 1.09; O -0.37 0.17 2.06; Ga -0.13 -0.73 -2.01; O 1.61 1.65 -0.13; In -1.93 -1.06 1.01; O 0.00 1.05 -2.57; O -0.97 2.62 0.00; O -1.97 -0.67 -2.39; Ga 1.35 2.13 -2.02; O 3.04 -1.00 -0.59; O -3.23 0.48 0.63; In 0.35 -3.41 0.66", "formation_energy_eV": {"r²SCAN": 1.17, "DD-PBE0": 1.99}, "of_which_the_images'_correction_in_r²SCAN_eV": 0.24, "formation_energy_at_the_chosen_site,_before_it_settles_eV": {"r²SCAN": 1.53, "DD-PBE0": 2.43}}, {"charge": "+1", "starting_structures": "5, of which 5 gave electrons to the conduction band", "no_form": "r²SCAN found none here, and the hybrids weren't tried."}, {"charge": "0", "starting_structures": "28, of which 6 gave electrons to the conduction band", "trapped_electrons": {"of_the_highest_filled_level": "In with 3 O has 25% (and gains 0.72 e), Ga with 4 O has 15% (and gains 0.43 e)", "closest_of_those_metals": "In–Ga at 2.86 Å, against 3.46 in the perfect film"}, "film's_change": {"furthest_move": "Ga by 1.26 Å", "move_over_0.5_Å": "1 Ga, 2 O and 1 In", "bonds_broken": "2 In–O", "bonds_made": "1 In–O and 1 Ga–O"}, "atoms_within_3.5_Å_xyz": "In 1.31 -0.71 0.14; Ga -1.37 -0.60 1.11; O -2.69 0.41 0.12; O -1.66 -2.19 0.06; O -0.36 3.03 0.34; O 2.74 0.31 1.38; O 1.06 -0.29 -2.90; O -0.82 2.11 -2.17; In -2.16 2.31 -0.55; Ga -0.59 0.55 -3.11; O 1.36 -2.96 -0.39; O -1.86 0.54 2.69; O 2.24 2.12 -1.22; Ga -1.71 -2.35 -1.74; O -1.78 -0.77 -2.79; O 3.22 -0.59 -1.07", "trapped_electrons'_Kohn–Sham_level_eV": {"r²SCAN": -0.71, "DD-PBE0": -2.02, "HISS": -1.85}, "formation_energy_eV": {"r²SCAN": 2.98, "DD-PBE0": 2.72, "HISS": 2.96}}], "level_(+2/0)_from_the_conduction_edge_eV": {"r²SCAN": 0.91, "DD-PBE0": 0.37, "HISS": 0.35}, "stable_charge_at_the_conduction_edge,_before_any_hop": {"r²SCAN": "+2", "DD-PBE0": "+2", "HISS": "+2"}, "those_methods_agree_on_it": true, "levels_with_every_charge_at_the_chosen_site_eV": {"(+2/0)": {"r²SCAN": 0.73, "DD-PBE0": 0.15, "HISS": 0.08}}, "notes": ["At charge +2, it settled further once its search was pooled with another in this cell.", "At charge +2, the film doesn't go back once the defect is undone, but in r²SCAN stays 0.11 eV over where it began.", "At charge 0, the film doesn't go back once the defect is undone, but in r²SCAN stays 0.25 eV over where it began.", "HSE06's relaxation of the perfect film moved an atom by 0.6 Å, so its formation energies may include a change of the film's own."], "note_on_the_runs": "A run of rough relaxations has up to four, with the time of all and the steps of the longest.", "run_times": ["rough r²SCAN relaxations of a search, in our DFT code, 31 runs (179 to 180 atoms): 47 to 818 s each on 8 vCPUs (AMD EPYC, Intel Xeon).", "relaxations with a learned potential, and not DFT, 2 runs (179 atoms): 9 to 10 s each on one shared H100.", "rough r²SCAN relaxations of a search, in our DFT code, 13 runs (179 to 180 atoms): 128 to 1,920 s each on 4 vCPUs (AMD EPYC, AMD EPYC 9755, Intel Xeon).", "r²SCAN relaxation and single point, in our DFT code, 6 runs (179 to 180 atoms): 190 to 407 s each on 8 vCPUs (AMD EPYC, AMD EPYC 9755, Intel Xeon).", "single points in HSE06, DD-PBE0, HISS, with the search for lower states, in our DFT code, 2 runs (179 atoms): 39 to 45 s each on one H100.", "HSE06 relaxation and single point, in our DFT code, 2 runs (179 atoms): 22 to 30 s each on one H100.", "single points in HSE06, DD-PBE0, HISS, with the search for lower states, in our DFT code (179 atoms): 1,202 s on 16 vCPUs (Intel Xeon).", "HSE06 relaxation and single point, in our DFT code (179 atoms): 530 s on 16 vCPUs (AMD EPYC).", "the molecule O₂ in each method, in our DFT code (2 atoms): 82 s on one H200.", "r²SCAN force constants by finite differences, in our DFT code (180 atoms): 195 s on 8 vCPUs (AMD EPYC).", "single points in HSE06, DD-PBE0, HISS, with the search for lower states, in our DFT code (180 atoms): 40 s on one H200.", "HSE06 relaxation and single point, in our DFT code (180 atoms): 22 s on one H200.", "single points in r²SCAN, HSE06, DD-PBE0, HISS, with the search for lower states, in our DFT code (180 atoms): 133 s on one H200.", "single points in HSE06, with the search for lower states, in our DFT code (180 atoms): 39 s on one H200."]}